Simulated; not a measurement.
{"formula": "Au8Al2Sn", "space_group": "C2/m", "property": "Mössbauer parameters", "of": {"nucleus": "119Sn"}, "method": {"name": "r²SCAN", "program": "dft", "known_error": "In our tests its isomer shifts missed 27 measured ones by 0.12 mm/s on average, and its splittings were typically a quarter off, and too large for tin(II)."}, "notes": ["The parameters are for atoms at rest. Velocities are for the γ ray of 23.87 keV. The splitting has the sign of eQVzz, for the excited level's tabulated quadrupole moment Q of −132 mb (Stone, IAEA, INDC(NDS)-0833, 2021).", "The isomer shift is against CaSnO₃ or SnO₂, from the density at the nucleus by a straight line that is fitted to the measured shifts of 27 sites. How well it ranks similar crystals hasn't been tested.", "Spin–orbit coupling is left out, which can move the gradients at and beside Au and Sn. In our tests it moved some heavy elements' by next to nothing, and Bi's in Bi₂Se₃ by over half."], "structure": {"cell": {"a": 16.183, "b": 3.812, "c": 6.651, "beta": 105.24}, "sites": [["Au", "4i", 0.0919, 0, 0.4411], ["Au", "4i", 0.1767, 0, 0.9386], ["Au", "4i", 0.3194, 0, 0.7309], ["Au", "4i", 0.4522, 0, 0.2756], ["Al", "4i", 0.2959, 0, 0.3305], ["Sn", "2a", 0, 0, 0]], "relaxed_in": "r²SCAN", "starting_structure": "a calculated one from the Alexandria database"}, "values": {"sites": {"Sn": {"isomer_shift_mm_per_s": 2.34, "quadrupole_splitting_mm_per_s": 0.66, "Vzz_1e21_V_per_m2": -7.32, "asymmetry": 0.7, "Vzz_axis": "at 43° to its shortest bond (to Au)"}}}, "ground_state": {"method": "r²SCAN", "program": "dft", "energy_above_hull_meV_per_atom": 44, "magnetic_order": "none"}, "notes_on_the_results": {"notes": ["At Sn, a coarser mesh of k-points changes the quadrupole splitting by 0.04 mm/s.", "By Löwdin's projections, Sn's valence shell holds 1.72 s and 2.86 p electrons, of which the p orbital along the axis of Vzz holds 1.02 electrons, and the two across it 0.92 each on average. These counts move charge from anions to cations, so they compare only between sites with like neighbours, and to about 0.03 electron. In our tests an imbalance of under 0.2 electron followed the gradient poorly. In a few test crystals an s electron was worth about +3.6 mm/s of shift, and a p electron −0.4."]}, "run_times": {"this_property": ["r²SCAN single point with electric field gradients, 2 runs (11 atoms): 13 s (450 k-points) and 21 s (1,080 k-points) on 16 vCPUs (AMD EPYC).", "r²SCAN single point (11 atoms, 450 k-points): 19 s on 16 vCPUs (AMD EPYC).", "Together these used 14 vCPU-minutes."]}}